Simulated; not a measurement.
{"property": "binding energies and charge levels of a defect pair", "host": "crystalline InGaZnO₄, with Ga and Zn ordered in rows", "formula": "InGaZnO4", "space_group": "P2/m", "defect": "N on a site of O next to a vacancy of O", "symbol": "N_O–v_O", "method": "The defects' values and the gaps are calculated by DFT, and not measured. The main ones are the hybrid HSE06's, with PBE0's and r²SCAN's beside them where those were obtained. The program is the DFT code, a plane-wave PAW code, at 420 eV, with one mean-value k-point in each supercell. In every functional the cell is held at r²SCAN's lattice, and the host's sites and the distances between them are r²SCAN's. At each charge r²SCAN relaxed many starts in the small cell (sites, bonds made or broken, spins and random moves), and the best of those in the main cell. HSE06 then relaxed the best few at the charges that might be stable, with further starts where a carrier might settle on one atom. PBE0, whose gap is wider, relaxed HSE06's lowest states again. Charged cells have Kumagai and Oba's correction (Phys. Rev. B 89, 195205), by our own code, with the static permittivity. Band edges are the perfect crystal's in the same functional, a hybrid's from a coarse mesh plus r²SCAN's change to a fine one, and they aren't shifted to the measured gap. As a check of the size, r²SCAN's lowest structures were relaxed again in the large cell. There is no spin–orbit coupling, dispersion term or vibrational energy. Each run's spin is collinear and fixed. Open shells with no net spin were tried only on dangling bonds in a covalent crystal, or where some moments had turned over by themselves. Holes on separate anions were mostly tried only with parallel spins, so their net spin is undecided.", "known_error": "Against 60 measured levels of pairs, most of them in Si and none a deep one in an oxide, this method's HSE06 missed by 0.09 eV on average and by at most 0.42, so close levels or spins may be in the wrong order, and 14 of the 60 came out metastable or at or beyond a band's edge. Against 18 measured binding energies HSE06 missed by 0.21 eV on average and by at most 0.74, nearly always binding too strongly. Other functionals' values weren't checked against measurements. Levels in wide-gap oxides and nitrides are probably less sure, since they move with the share of exact exchange. The large cell moved about 95% of r²SCAN's levels and bindings by 0.09 eV or less, though it tends to move a layered host's further. Searching 61 defects again, with three times the random moves, found a lower state in HSE06 for 5 of them, by 0.2 to 0.5 eV, and at 7 of 183 stable charges.", "definitions": "The two parts are nearest neighbours of their kinds of site, and an interstitial lies beside its partner or on an atom beside it. A binding energy is the separate parts' energy less the pair's, so it's positive where they attract. At a fixed charge the parts share it in the cheapest way that their counted states allow, which may leave a hole (h⁺) or an electron (e⁻) to the crystal. At a given Fermi level each has its own stable charge, and electrons come and go at that level. A neutral defect is the lowest of its neutral state and its charged ones with their carriers given to the crystal, at the band's edge or self-trapped. Each charge has the lowest sites, shape and spin that were found for it, so a level may join states on unlike sites. Levels are thermodynamic. Stable charges, structures and unlabelled values are HSE06's. A level at or just beyond an edge is of a localised state, and may lie inside the real gap, above all where HSE06's is too narrow. Another functional's values are for the same charges, from its own valence band, and may lie outside its own gap. They're left out where no such state was obtained in it, or its lowest isn't counted. A state isn't counted if a carrier has over 30% of its weight spread on the far half of the atoms, so shallow, hydrogen-like levels are missing, and such a donor or acceptor shows as charged across the gap. Nor is one in which the host breaks down at an extreme charge, by joining its anions with more holes than the parts bring or by further atoms leaving their sites, though most that have a milder charge's shape do count, as do most pairs with v_O at +2. Such states weren't searched in full. A state's energy is its cell's less the perfect cell's, with its electrons exchanged at the valence band's top and no reservoir for its atoms. Its nearest atoms are in Å from its middle. An atom's moment is the spin in its share of the cell, which can be a neighbour's dangling bond's. A small v is a vacancy.", "notes_with_values_in_HSE06_unless_they_name_another_method": ["Some of these results are doubtful; see the notes after them."], "band_gap_eV": {"HSE06": 2.98, "PBE0": 3.68, "r2SCAN": 1.78}, "binding_energies": {"at_fixed_charge": [{"reaction": "N_O(+5) + v_O(+2) → N_O–v_O(+7)", "binding_eV": {"HSE06": -1.73, "PBE0": -1.72, "r2SCAN": -1.72, "r2SCAN_in_the_large_cell": -1.86}}, {"reaction": "N_O(+4) + v_O(+2) → N_O–v_O(+6)", "binding_eV": {"HSE06": -1.68, "PBE0": -1.68, "r2SCAN": -1.71, "r2SCAN_in_the_large_cell": -1.64}}, {"reaction": "N_O(+2) + v_O(+2) → N_O–v_O(+4)", "binding_eV": {"HSE06": -0.29, "PBE0": -0.29, "r2SCAN": -0.27, "r2SCAN_in_the_large_cell": -0.36}}, {"reaction": "N_O(0) + v_O(+2) → N_O–v_O(+2)", "binding_eV": {"HSE06": -0.05, "PBE0": -0.05, "r2SCAN": -0.02, "r2SCAN_in_the_large_cell": 0.0}}, {"reaction": "N_O(-1) + v_O(+2) → N_O–v_O(+1)", "binding_eV": {"HSE06": 1.04, "PBE0": 1.05, "r2SCAN": 1.16, "r2SCAN_in_the_large_cell": 1.21}}, {"reaction": "N_O(-1) + v_O(0) → N_O–v_O(-1)", "binding_eV": {"HSE06": 0.37, "PBE0": 0.36, "r2SCAN": 0.37, "r2SCAN_in_the_large_cell": 0.39}}], "by_fermi_level_in_HSE06": [{"fermi_level": "the valence band's top", "reaction": "N_O(+5) + v_O(+2) → N_O–v_O(+7)", "binding_eV": {"HSE06": -1.73}}, {"fermi_level": "mid-gap", "reaction": "N_O(0) + v_O(+2) + e⁻ → N_O–v_O(+1)", "binding_eV": {"HSE06": 0.42}}, {"fermi_level": "the conduction band's bottom", "reaction": "N_O(-1) + v_O(0) → N_O–v_O(-1)", "binding_eV": {"HSE06": 0.37}}], "between_neutral_defects_in_HSE06": {"binding_eV": {"HSE06": 1.01}, "with_their_carriers_in_the_crystal": []}}, "stable_charges_in_HSE06": [7, 6, 4, 2, 1, -1], "charge_transition_levels": [{"transition": "(+7/+6)", "above_valence_band_eV": {"HSE06": 0.14, "PBE0": 0.53, "r2SCAN": -0.75, "r2SCAN_in_the_large_cell": -0.99}, "below_conduction_band_in_HSE06_eV": 2.84}, {"transition": "(+6/+4)", "above_valence_band_eV": {"HSE06": 0.55, "PBE0": 0.93, "r2SCAN": -0.54, "r2SCAN_in_the_large_cell": -0.56}, "below_conduction_band_in_HSE06_eV": 2.43}, {"transition": "(+4/+2)", "above_valence_band_eV": {"HSE06": 0.73, "PBE0": 1.11, "r2SCAN": -0.33, "r2SCAN_in_the_large_cell": -0.4}, "below_conduction_band_in_HSE06_eV": 2.25}, {"transition": "(+2/+1)", "above_valence_band_eV": {"HSE06": 1.02, "PBE0": 1.41, "r2SCAN": 0.11, "r2SCAN_in_the_large_cell": 0.07}, "below_conduction_band_in_HSE06_eV": 1.96}, {"transition": "(+1/-1)", "above_valence_band_eV": {"HSE06": 2.86, "PBE0": 3.25, "r2SCAN": 1.89, "r2SCAN_in_the_large_cell": 1.87}, "below_conduction_band_in_HSE06_eV": 0.12}], "levels_of_metastable_charges_between": [{"transition": "(+6/+5)", "above_valence_band_eV": {"HSE06": 0.88, "r2SCAN": -0.35}, "below_conduction_band_in_HSE06_eV": 2.1}, {"transition": "(+5/+4)", "above_valence_band_eV": {"HSE06": 0.22, "r2SCAN": -0.73}, "below_conduction_band_in_HSE06_eV": 2.76}, {"transition": "(+4/+3)", "above_valence_band_eV": {"HSE06": 1.05, "r2SCAN": 0.17}, "below_conduction_band_in_HSE06_eV": 1.94}, {"transition": "(+3/+2)", "above_valence_band_eV": {"HSE06": 0.42, "r2SCAN": -0.82}, "below_conduction_band_in_HSE06_eV": 2.57}, {"transition": "(+1/0)", "above_valence_band_eV": {"HSE06": 2.97, "r2SCAN": 1.95}, "below_conduction_band_in_HSE06_eV": 0.02}, {"transition": "(0/-1)", "above_valence_band_eV": {"HSE06": 2.76, "r2SCAN": 1.83}, "below_conduction_band_in_HSE06_eV": 0.22}], "parts_alone": {"N_O": {"stable_charges_in_HSE06": [5, 4, 0, -1], "charge_transition_levels": [{"transition": "(+5/+4)", "above_valence_band_eV": {"HSE06": 0.19, "PBE0": 0.57, "r2SCAN": -0.74, "r2SCAN_in_the_large_cell": -0.77}, "below_conduction_band_in_HSE06_eV": 2.79}, {"transition": "(+4/0)", "above_valence_band_eV": {"HSE06": 1.05, "PBE0": 1.43, "r2SCAN": -0.01, "r2SCAN_in_the_large_cell": -0.07}, "below_conduction_band_in_HSE06_eV": 1.94}, {"transition": "(0/-1)", "above_valence_band_eV": {"HSE06": 2.12, "PBE0": 2.51, "r2SCAN": 1.29, "r2SCAN_in_the_large_cell": 1.28}, "below_conduction_band_in_HSE06_eV": 0.86}], "levels_of_metastable_charges_between": [{"transition": "(+4/+3)", "above_valence_band_eV": {"HSE06": 1.47, "PBE0": 1.85, "r2SCAN": 0.23, "r2SCAN_in_the_large_cell": 0.19}, "below_conduction_band_in_HSE06_eV": 1.51}, {"transition": "(+3/+2)", "above_valence_band_eV": {"HSE06": 1.02, "PBE0": 1.41, "r2SCAN": 0.13, "r2SCAN_in_the_large_cell": -0.02}, "below_conduction_band_in_HSE06_eV": 1.96}, {"transition": "(+2/+1)", "above_valence_band_eV": {"HSE06": 1.25}, "below_conduction_band_in_HSE06_eV": 1.73}, {"transition": "(+1/0)", "above_valence_band_eV": {"HSE06": 0.44}, "below_conduction_band_in_HSE06_eV": 2.54}]}, "v_O": {"stable_charges_in_HSE06": [2, 0], "charge_transition_levels": [{"transition": "(+2/0)", "above_valence_band_eV": {"HSE06": 2.53, "PBE0": 2.91, "r2SCAN": 1.49, "r2SCAN_in_the_large_cell": 1.46}, "below_conduction_band_in_HSE06_eV": 0.46}], "levels_of_metastable_charges_between": [{"transition": "(+2/+1)", "above_valence_band_eV": {"HSE06": 2.71, "PBE0": 3.1, "r2SCAN": 1.68, "r2SCAN_in_the_large_cell": 1.62}, "below_conduction_band_in_HSE06_eV": 0.27}, {"transition": "(+1/0)", "above_valence_band_eV": {"HSE06": 2.34, "PBE0": 2.72, "r2SCAN": 1.31, "r2SCAN_in_the_large_cell": 1.3}, "below_conduction_band_in_HSE06_eV": 0.64}]}}, "states": [{"method": "HSE06", "charge": 7, "stable_for_fermi_levels_eV": [0.0, 0.14], "net_spin_μB": 0, "structure": "One O lies between the sites, with 1 N at 1.23 Å, 1 Zn at 2.07 Å, 1 O at 2.08 Å and 1 In at 2.65 Å. One N lies between the sites, with 2 O at 1.23 Å and 1 Zn at 2.09 Å. A 4-fold site of O is empty, 1.41 Å from the O and 2.54 Å from the N. A 4-fold site of O is empty, 4.48 Å from the O and 5.70 Å from the N. A 4-fold site of O is empty, 1.79 Å from the O and 1.67 Å from the N. Those two atoms are 1.23 Å apart. Of the host's other atoms, these have drawn together: In–O from 3.38 to 2.20 Å, O–In from 3.38 to 2.48 Å, Zn–O from 2.34 to 1.96 Å and In–O from 3.38 to 2.30 Å. Of the host's other atoms, these have drawn apart: Zn–O from 1.98 to 2.63 Å and Ga–O from 1.94 to 3.08 Å.", "energy_eV": {"HSE06": 746.358}, "of_which_Kumagai_Oba_correction_eV": 5.431, "nearest_atoms": ["O 0.42 -0.62 -0.04", "N 0.95 -1.71 0.18", "O 1.27 -2.35 -0.82", "Zn -0.72 0.34 1.40", "Zn 1.22 -3.11 1.70", "In -0.26 2.20 -1.58", "O -1.93 1.14 -2.08", "Zn -2.10 3.02 1.33", "Ga 3.16 0.31 1.16", "O 2.65 0.04 3.07", "In -3.88 1.91 -1.82", "In -2.07 5.15 -1.66", "In -2.31 -0.92 -1.81", "Ga 1.24 -0.79 3.93", "O -0.44 2.09 0.72", "O -1.98 4.83 0.80", "O -3.63 3.90 -2.68", "O -0.55 3.99 -2.60", "O -0.32 0.20 3.33", "In 1.24 -0.78 -2.56", "O 2.92 0.18 -0.67", "O -0.59 -1.75 -2.81", "O -0.52 -3.74 1.33", "O 1.19 1.23 -2.74", "O 1.34 -2.66 3.60", "O -3.74 1.99 1.23"], "next_state_found": {"method": "HSE06", "higher_by_eV": {"HSE06": 0.72}, "net_spin_μB": 0, "structure": "One O lies between the sites, with 1 N at 1.24 Å, 1 O at 2.10 Å and 2 Zn at 2.24 to 2.25 Å. One N lies between the sites, with 2 O at 1.21 to 1.24 Å and 1 Ga at 2.06 Å. A 4-fold site of O is empty, 2.10 Å from the O and 2.68 Å from the N. A 4-fold site of O is empty, 2.16 Å from the O and 2.67 Å from the N. A 4-fold site of O is empty, 1.24 Å from the O and 1.35 Å from the N. Those two atoms are 1.24 Å apart. Of the host's other atoms, these have drawn together: In–O from 3.38 to 2.12 Å. Of the host's other atoms, these have drawn apart: O–Ga from 1.94 to 2.66 Å."}}, {"method": "HSE06", "charge": 6, "stable_for_fermi_levels_eV": [0.14, 0.55], "net_spin_μB": 1, "structure": "One N lies between the sites, with 2 O at 1.30 to 1.38 Å and 1 In at 2.26 Å. A 4-fold site of O is empty, 1.99 Å from the N. A 4-fold site of O is empty, 2.32 Å from the N. The two empty sites are 3.34 Å apart. Of the host's other atoms, these have drawn together: O–In from 3.38 to 2.14 Å. Its largest moments, in μB, are 0.62 on N and 0.25 on O.", "energy_eV": {"HSE06": 746.5}, "of_which_Kumagai_Oba_correction_eV": 4.206, "nearest_atoms": ["N 0.14 -0.87 0.22", "O 0.03 -2.16 0.17", "O 0.06 -0.46 1.53", "Zn -1.79 0.49 2.05", "Ga 1.67 0.48 2.21", "In -0.08 -0.47 -1.99", "In -1.69 2.58 -1.04", "In -3.54 -0.62 -1.26", "In 3.40 -0.60 -1.28", "O -1.59 2.26 1.45", "In 1.64 2.61 -1.41", "O -3.17 1.31 -2.10", "O 1.57 2.24 1.85", "O 3.11 -0.52 1.85", "Zn -0.07 -2.68 2.15", "O -0.08 1.54 -2.00", "O -3.36 -0.54 1.85", "O -1.81 -1.53 -2.16", "O 3.15 1.33 -2.20", "O 1.69 -1.49 -2.15"], "next_state_found": {"method": "HSE06", "higher_by_eV": {"HSE06": 0.02}, "net_spin_μB": 1, "structure": "One N lies between the sites, with 2 O at 1.30 to 1.38 Å and 1 In at 2.26 Å. A 4-fold site of O is empty, 2.00 Å from the N. A 4-fold site of O is empty, 2.31 Å from the N. The two empty sites are 3.34 Å apart. Of the host's other atoms, these have drawn together: In–O from 3.38 to 2.14 Å. Its largest moments, in μB, are 0.62 on N and 0.24 on O."}}, {"method": "HSE06", "charge": 5, "stable_for_fermi_levels_eV": null, "net_spin_μB": 2, "structure": "One O lies between the sites, with 1 N at 1.23 Å, 1 Zn at 2.16 Å, 1 In at 2.58 Å and 1 O at 2.74 Å. One N lies 0.74 Å from a 4-fold site of O, with 1 O at 1.23 Å, 1 Ga at 2.02 Å and 1 Zn at 2.23 Å. A 4-fold site of O is empty, 2.28 Å from the O and 2.26 Å from the N. A 4-fold site of O is empty, 1.46 Å from the O and 2.66 Å from the N. The two empty sites are 3.34 Å apart. Those two atoms are 1.23 Å apart. Of the host's other atoms, these have drawn together: In–O from 3.38 to 2.26 Å and In–O from 3.38 to 2.46 Å. Its largest moments, in μB, are 1.08 on N and 0.66 on O.", "energy_eV": {"HSE06": 747.379}, "of_which_Kumagai_Oba_correction_eV": 2.777}, {"method": "HSE06", "charge": 4, "stable_for_fermi_levels_eV": [0.55, 0.73], "net_spin_μB": 1, "structure": "One N lies 0.80 Å from a 4-fold site of O, with 1 O at 1.33 Å, 1 Ga at 1.91 Å and 2 Zn at 2.04 to 2.20 Å. One O lies between the sites, with 1 N at 1.33 Å, 1 In at 2.19 Å, 1 Ga at 2.45 Å, 2 O at 2.65 to 2.73 Å and 1 Zn at 2.81 Å. A 4-fold site of O is empty, 2.19 Å from the N and 1.23 Å from the O. A 4-fold site of O is empty, 2.57 Å from the N and 2.21 Å from the O. The two empty sites are 3.34 Å apart. Those two atoms are 1.33 Å apart. Of the host's other atoms, these have drawn together: In–O from 3.38 to 2.32 Å. Its largest moments, in μB, are 0.48 on N and 0.38 on O.", "energy_eV": {"HSE06": 747.599}, "of_which_Kumagai_Oba_correction_eV": 1.719, "nearest_atoms": ["N 0.04 -0.45 1.08", "O 0.32 -0.03 -0.15", "Ga 1.58 0.32 1.92", "Zn -1.80 0.20 1.69", "In -0.21 -0.89 -2.09", "Zn -0.19 -2.63 1.28", "In -1.81 2.33 -1.62", "In -3.68 -0.82 -1.65", "In 3.27 -0.78 -1.64", "In 1.48 2.32 -1.72", "O -0.21 1.21 -2.43", "O -3.37 1.12 -2.55", "O 3.07 -0.66 1.60", "O -1.72 2.08 1.45", "O -0.23 -2.65 -0.69", "O 1.49 2.13 1.64", "O -3.47 -0.72 1.54", "O 3.05 1.15 -2.58", "O -2.05 -1.71 -2.61", "O 1.64 -1.68 -2.54"], "next_state_found": {"method": "HSE06", "higher_by_eV": {"HSE06": 0.03}, "net_spin_μB": 1, "structure": "One O lies between the sites, with 1 N at 1.34 Å, 1 Zn at 2.16 Å, 1 In at 2.29 Å, 1 Ga at 2.72 Å and 1 O at 2.72 Å. One N lies 0.69 Å from a 4-fold site of O, with 1 O at 1.34 Å, 1 Ga at 1.93 Å and 2 Zn at 2.03 to 2.18 Å. A 4-fold site of O is empty, 2.07 Å from the O and 2.34 Å from the N. A 4-fold site of O is empty, 1.49 Å from the O and 2.64 Å from the N. The two empty sites are 3.34 Å apart. Those two atoms are 1.34 Å apart. Of the host's other atoms, these have drawn together: In–O from 3.38 to 2.38 Å. Its largest moments, in μB, are 0.58 on N and 0.31 on O."}}, {"method": "HSE06", "charge": 3, "stable_for_fermi_levels_eV": null, "net_spin_μB": 0, "structure": "One N lies 0.72 Å from a 4-fold site of O, with 1 O at 1.48 Å, 1 Ga at 1.87 Å and 2 Zn at 1.93 to 2.00 Å. One O lies between the sites, with 1 N at 1.48 Å, 1 In at 2.09 Å, 1 Ga at 2.52 Å, 1 O at 2.58 Å and 1 Zn at 2.58 Å. A 4-fold site of O is empty, 2.34 Å from the N and 1.56 Å from the O. A 4-fold site of O is empty, 2.54 Å from the N and 1.84 Å from the O. The two empty sites are 3.34 Å apart. Those two atoms are 1.48 Å apart. Of the host's other atoms, these have drawn together: In–O from 3.38 to 2.43 Å.", "energy_eV": {"HSE06": 748.644}, "of_which_Kumagai_Oba_correction_eV": 0.875}, {"method": "HSE06", "charge": 2, "stable_for_fermi_levels_eV": [0.73, 1.02], "net_spin_μB": 1, "structure": "One N lies on a 4-fold site of O, with 2 Ga at 1.92 to 1.93 Å and 1 Zn at 1.94 Å. A 4-fold site of O is empty, 2.81 Å from the N. Its largest moments, in μB, are 0.85 on N.", "energy_eV": {"HSE06": 749.061}, "of_which_Kumagai_Oba_correction_eV": 0.409, "nearest_atoms": ["N -0.82 -0.48 1.03", "Ga -2.49 0.48 0.95", "Ga -0.83 -2.40 0.95", "Zn 0.85 0.50 1.20", "In 2.65 -0.54 -1.92", "In 0.85 2.59 -1.98", "In -0.95 -0.55 -2.28", "O 2.37 1.37 -2.80", "O 2.50 -0.37 0.75", "O 0.93 2.36 0.79", "Zn -0.81 -0.46 3.69", "O 0.88 -1.32 -3.02", "O -0.70 1.43 -3.03", "O -2.43 0.45 -1.01", "O -0.84 -2.36 -1.01", "O -0.84 -2.33 3.15", "O -2.45 0.44 3.15"], "next_state_found": {"method": "HSE06", "higher_by_eV": {"HSE06": 0.28}, "net_spin_μB": 1, "structure": "One N lies on a 4-fold site of O, with 2 Ga at 1.92 Å and 2 Zn at 1.92 to 2.48 Å. A 4-fold site of O is empty, 3.48 Å from the N. Its largest moments, in μB, are 0.82 on N."}}, {"method": "HSE06", "charge": 1, "stable_for_fermi_levels_eV": [1.02, 2.86], "net_spin_μB": 0, "structure": "One N lies 0.30 Å from a 4-fold site of O, with 2 Ga at 1.85 to 1.90 Å and 2 Zn at 2.01 Å. A 4-fold site of O is empty, 2.33 Å from the N.", "energy_eV": {"HSE06": 750.086}, "of_which_Kumagai_Oba_correction_eV": 0.104, "nearest_atoms": ["N -0.74 -0.43 -0.79", "Ga 0.74 0.43 -1.50", "Ga -1.11 -0.64 1.06", "Zn -2.46 0.38 -1.42", "Zn -0.90 -2.33 -1.42", "Zn 2.66 -0.62 1.16", "Zn 0.80 2.64 1.15", "O 2.33 -0.48 -0.94", "O 0.75 2.26 -0.95", "O -2.62 0.49 1.00", "O -0.90 -2.52 1.00", "O -0.81 -0.47 2.91", "O 0.83 2.35 3.06", "O 2.44 -0.46 3.07"], "next_state_found": {"method": "HSE06", "higher_by_eV": {"HSE06": 0.02}, "net_spin_μB": 0, "structure": "One N lies on a 4-fold site of O, with 2 Ga at 1.85 to 1.93 Å and 2 Zn at 1.99 Å. A 4-fold site of O is empty, 2.48 Å from the N."}}, {"method": "HSE06", "charge": 0, "stable_for_fermi_levels_eV": null, "net_spin_μB": 1, "structure": "One N lies on a 4-fold site of O, with 2 Ga at 1.86 to 1.92 Å and 2 Zn at 1.98 to 2.00 Å. A 4-fold site of O is empty, 2.50 Å from the N. Its largest moments, in μB, are 0.31 on Ga and 0.14 on Zn.", "energy_eV": {"HSE06": 753.051}, "of_which_Kumagai_Oba_correction_eV": 0}, {"method": "HSE06", "charge": -1, "stable_for_fermi_levels_eV": [2.86, 2.98], "net_spin_μB": 0, "structure": "One N lies on a 4-fold site of O, with 2 Ga at 1.86 to 1.90 Å and 2 Zn at 1.96 to 2.04 Å. A 4-fold site of O is empty, 2.55 Å from the N. Of the host's other atoms, these have drawn together: Ga–Zn from 3.31 to 2.78 Å.", "energy_eV": {"HSE06": 755.813}, "of_which_Kumagai_Oba_correction_eV": 0.179, "nearest_atoms": ["N 0.80 -0.45 -0.89", "Ga -2.20 -0.30 1.22", "Zn -0.81 2.11 1.26", "Zn 0.82 -0.43 1.15", "Ga -0.72 0.44 -1.50", "Ga 0.86 -2.31 -1.27", "Zn 2.48 0.44 -1.34", "O -2.31 -0.38 -1.01", "O -0.83 2.27 -1.03", "O 0.85 -2.45 1.03", "O 2.67 0.54 1.13", "O -2.42 -0.48 3.21", "O 0.90 -0.43 3.19"], "next_state_found": {"method": "HSE06", "higher_by_eV": {"HSE06": 0.26}, "net_spin_μB": 0, "structure": "One N lies on a 4-fold site of O, with 2 Ga at 1.84 to 1.96 Å and 2 Zn at 1.95 Å. A 4-fold site of O is empty, 2.46 Å from the N. Of the host's other atoms, these have drawn together: Zn–Zn from 3.30 to 2.75 Å."}}], "search": {"charges_tried": [-3, -2, -1, 0, 1, 2, 3, 4, 5, 6, 7, 8], "r2SCAN_relaxations_in_the_small_cell": 838, "r2SCAN_relaxations_in_the_main_cell": 93, "HSE06_relaxations": 41}, "host_crystal": {"lattice": "relaxed in r²SCAN", "primitive_cell_Å": ["6.6339 0.0247 0.0277", "-1.6478 2.8541 0.0000", "1.6985 0.9806 8.6079"], "atoms_Å": ["Ga 1.6543 2.8578 0.0470", "In 1.6927 2.8800 5.5759", "Ga 0.0327 1.9216 2.4968", "O 1.6350 2.8467 2.2002", "O 0.0520 1.9327 0.3436", "O 6.6606 1.9428 4.4664", "O 5.0066 0.9878 6.7130", "Zn 1.6929 0.9774 8.5639", "In 5.0097 2.8923 5.5897", "Zn 3.3403 1.9285 2.5878", "O 5.0529 2.9173 2.3209", "O 3.2680 1.8868 0.2505", "O 3.3670 1.9440 4.5695", "O 1.6662 0.9620 6.5822"], "static_permittivity_in_r2SCAN_xx_yy_zz": [9.2, 9.1, 17.2], "supercells": {"small": {"atoms": 84, "nearest_image_Å": 9.9}, "main": {"atoms": 168, "nearest_image_Å": 13.2, "matrix": [[-2, -3, 1], [0, 3, -1], [-1, -3, -1]], "k_point": [0.147, 0.187, -0.292]}, "large": {"atoms": 336, "nearest_image_Å": 17.3}}}, "notes_on_the_results": {"notes_with_values_in_HSE06_unless_they_name_another_method": ["N_O–v_O(+7) has more of the host's atoms off their sites than at +1, so its further carriers may be held by the rearranged host as much as by the defect.", "N_O–v_O(+7) moves, in r²SCAN, by +0.46 eV in the large cell, so its energy isn't converged with the size.", "N_O–v_O(+7) has a charge correction of 5.4 eV, so its energy is less sure.", "N_O–v_O(+7) fits a point charge poorly, so its correction may be off by 0.7 eV, by a rough estimate.", "N_O–v_O(+6) moves, in r²SCAN, by +0.22 eV in the large cell, so its energy isn't converged with the size.", "N_O–v_O(+6) has a charge correction of 4.2 eV, so its energy is less sure.", "N_O–v_O(+6) fits a point charge poorly, so its correction may be off by 0.4 eV, by a rough estimate.", "N_O–v_O(+4) has more of the host's atoms off their sites than at +1, so its further carriers may be held by the rearranged host as much as by the defect.", "N_O–v_O(+4) fits a point charge poorly, so its correction may be off by 0.2 eV, by a rough estimate.", "N_O(+5) moves, in r²SCAN, by +0.27 eV in the large cell, so its energy isn't converged with the size.", "N_O(+5) has a charge correction of 3.1 eV, so its energy is less sure.", "N_O(+5) fits a point charge poorly, so its correction may be off by 0.3 eV, by a rough estimate.", "N_O(+4) moves, in r²SCAN, by +0.24 eV in the large cell, so its energy isn't converged with the size.", "N_O(+4) fits a point charge poorly, so its correction may be off by 0.2 eV, by a rough estimate.", "N_O(+2) has more of the host's atoms off their sites than at -1, so its further carriers may be held by the rearranged host as much as by the defect."]}, "run_times": ["search of many r²SCAN relaxations, four at a time, in the small cell, 16 runs (83 to 84 atoms): 662 to 8,464 s each on 16 vCPUs (AMD EPYC, Intel Xeon).", "r²SCAN relaxation, in the main cell, 97 runs: 65 to 496 s each on 8 vCPUs (AMD EPYC, Intel Xeon).", "HSE06 band edges, in the primitive cell (14 atoms): 20 s on 32 vCPUs (AMD EPYC).", "r²SCAN band edges, in the primitive cell, 2 runs (14 atoms): 8 to 75 s each on 32 vCPUs (AMD EPYC).", "HSE06 relaxation, in the main cell, 42 runs: 7 to 22 s each on one H100.", "r²SCAN relaxation, in the large cell: 64 s on 32 vCPUs (AMD EPYC).", "r²SCAN relaxation, in the large cell, 6 runs: 7 to 17 s each on one H100.", "PBE0 relaxation, in the main cell, 7 runs: 6 to 11 s each on one H100.", "PBE0 band edges, in the primitive cell (14 atoms): 19 s on 32 vCPUs (AMD EPYC)."]}